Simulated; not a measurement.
{"formula": "Dy2ZnS4", "space_group": "Pnma", "property": "point defect", "of": {"defect": "Zr on Dy's site", "site": ["Dy", "4a", 0, 0, 0]}, "method": {"name": "HSE06 supercell at one k-point, with the atoms held where r²SCAN left them after a search in PBEsol, and corrected for its size", "program": "VASP 6.6.1, with our DFT code for the band gap and the permittivities, and pydefect 0.10.1 for the correction"}, "notes": ["VASP then ran HSE06 on four of the defect's structures and on the perfect cell, with the atoms held. Those are the states that were stable in r²SCAN or might become so, with any other spin that lay lowest in PBEsol but that neither of the two could hold, and the hybrid hasn't tested any other charge. The valence-band top is the perfect cell's highest level, moved by r²SCAN's step from its k-point to the true top, and the gap of 3.3 eV is HSE06's by our DFT code. The 4f electrons of Dy are held in the core, so any band edge, level or trapping that they would bring is left out.", "Where Zr has a partly filled d or f shell, its levels are less sure, since its structures and spins come from semilocal functionals, and a hybrid too can misplace such a shell.", "Each charge's spin was chosen at a k-point that splits degenerate levels, and in PBEsol unless another came close there, so a higher one may be the true one. Only the nearest neighbours are listed, so longer bonds may be left out.", "The remaining notes are on the crystal's structure and ground state.", "Dy is calculated as trivalent, with its 4f electrons held in the core, so their moment and levels are left out. Its PAW file is pslibrary's, regenerated with an added f projector that was set by agreement with VASP.", "The gap in r²SCAN is usually too narrow, but the 4f levels that are left out, above all Pr's and Tb's, can really lie inside a wide gap, and make the real one narrower still."], "caution": "Some of these results are doubtful; see the notes after them.", "values": {"host_band_gap_eV": 3.32, "stable_charges": [1, 0, -1], "transition_levels": [{"charges": "+1/0", "above_valence_band_eV": 2.39, "below_conduction_band_eV": 0.93}, {"charges": "0/-1", "above_valence_band_eV": 3.21, "below_conduction_band_eV": 0.11}]}, "structure": {"cell": {"a": 13.49, "b": 7.879, "c": 6.301}, "sites": [["Dy", "4a", 0, 0, 0], ["Dy", "4c", 0.2336, 0.25, 0.4939], ["Zn", "4c", 0.4081, 0.25, 0.911], ["S", "4c", 0.069, 0.25, 0.7419], ["S", "4c", 0.4098, 0.25, 0.2731], ["S", "8d", 0.1681, 0.5154, 0.2454]], "relaxed_in": "r²SCAN", "starting_structure": "a calculated one from the Materials Project"}, "ground_state": {"method": "r²SCAN", "program": "our DFT code", "energy_above_hull_meV_per_atom": 19, "magnetic_order_without_4f_moments": "none"}, "notes_on_the_results": {"notes": ["Charges from +1 to −3 were calculated, in a supercell of 56 atoms whose images lie 10.1 Å apart. There, at one mean-value k-point, away from Γ, VASP relaxed 19 defect structures with PBEsol, and then, with r²SCAN, the best at each charge that the defect held. A relaxation stops, often at its first step in the second functional, once it is predicted to gain under 4 meV more in the first or 8 meV in the second, and that gain is counted. One that runs out of steps may have up to 50 meV left. The size correction (after Kumagai and Oba) uses a static permittivity of 12.2 to 14.8 by axis. Of two sites it is on the one that is lowest at a charge of +1, by 0.34 eV in PBEsol. Its other charges were started only there, and on another site its levels may differ.", "As the Fermi level rises through the gap, the defect's charge goes from +1 to 0, then −1. (+1/0) lies 2.39 eV above the valence-band top and 0.93 eV below the conduction-band bottom. (0/−1) lies 3.21 eV above the valence-band top and 0.11 eV below the conduction-band bottom.", "Counting from the valence-band top, the study from r²SCAN's energies, in the same gap, has (+1/0) at 2.40 eV; (0/−1) at 3.13 eV.", "At a charge of +1, it has 6 S at 2.58 to 2.61 Å, where Dy had 6 S at 2.72 to 2.75 Å. At a charge of 0, with one unpaired electron and 80% of the atoms' spin on one Zr, it has 6 S at 2.65 Å, where Dy had 6 S at 2.72 to 2.75 Å. At a charge of −1, with two unpaired electrons and 70% of the atoms' spin on one Zr, it has 6 S at 2.68 to 2.71 Å, where Dy had 6 S at 2.72 to 2.75 Å.", "The level (0/−1) lies so near the conduction-band bottom that the charge −1 may not be stable. HSE06 often makes so wide a gap too narrow, by a few tenths of an eV or, in the widest, by over 2 eV, so levels may lie further from one edge or both than is given, and one just inside the true gap may be missed.", "The remaining notes are on the crystal's structure and ground state.", "Learned potentials relaxed some other structures of this formula and put them higher, and DFT didn't calculate them, so one may still be lower."], "on_the_method": {"known_error": "Twenty donors' levels were 0.13 eV from measured ones on average, but the eight deeper than 0.1 eV were 0.3 off and the worst 1.2."}}, "run_times": {"this_property": ["Our DFT code, r²SCAN single point (28 atoms, 18 k-points): 33 s on 4 vCPUs (Intel Xeon).", "Our DFT code, HSE06 single point (28 atoms, 18 k-points): 2.7 min on 32 vCPUs (Intel Xeon).", "Our DFT code, r²SCAN single point with band energies (28 atoms, 32 k-points, bands at 4 k-points): 10 s on 16 vCPUs (AMD EPYC).", "Our DFT code, r²SCAN DFPT Γ-point phonons, permittivity and Born charges with their ground state (28 atoms, 24 k-points, 192-point k-mesh for the field's response in a reduced basis): 13 min on 16 vCPUs (AMD EPYC).", "pydefect, finite-size charge corrections, 24 runs: 2 to 4 s each on 4 vCPUs (AMD EPYC), summing to 69 s.", "Its runs, timed or not, include those on the perfect crystal, and the semilocal search for the defect's structures."]}}